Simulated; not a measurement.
{"formula": "Sr2CePuO6", "space_group": "P2_1/c", "property": "magnetic ground state among collinear orders", "method": {"name": "r²SCAN+U (U = 1 eV on Ce and 1 eV on Pu)", "program": "dft", "known_error": "Our tests don't give its error for the magnetic order of a compound of Np or Pu, and it can choose the wrong order, or give one to a crystal that really has none."}, "notes": ["The moments are spins alone, and a site's is that within a sphere whose radius is about 0.4 of its atom's shortest bond.", "The values with spin–orbit coupling rest on a further run, with no atom moved and the spins started along c. All the others leave it out. A small change in an actinide's spin doesn't show that the coupling matters little.", "The moments on plutonium are the spins alone, without the orbital moment, which opposes the spin and is usually as large or larger. The real moments on plutonium, and their order, may be quite different, or they may vanish.", "In our tests on UO₂, CeO₂ and CeF₃, the gap in r²SCAN+U was about 1 to 3 eV too narrow (against the measured gaps in Chen and Kaltsoyannis, J. Phys. Chem. C 126, 11426, 2022; Lukens et al., Chemical Science, 2023; and Itoh et al., Journal of Luminescence, 2009).", "With spin–orbit coupling a gap in r²SCAN+U is usually too narrow, so it needn't be nearer the real one than the gap without."], "caution": "Some of these results are doubtful; see the notes after them.", "values": {"magnetic_order": "ferromagnetic", "kind_of_order_is_decided_in_this_method": false, "net_moment_μB_per_formula_unit": 4.0, "magnetisation_T": 0.29, "site_moments_μB": {"Ce": 0.04, "Pu": 3.55}, "with_spin_orbit": {"sizes_of_spin_moments_μB": {"Pu": 3.37}, "net_spin_moment_μB_per_formula_unit": 3.83}, "without_it_on_the_same_k_points": {"sizes_of_spin_moments_μB": {"Pu": 3.55}, "net_spin_moment_μB_per_formula_unit": 4.0}, "list_of_orders": [{"order": "parallel spins", "energy_meV_per_magnetic_atom": 0}, {"order": "spins opposed in none of the Pu–Pu pairs at 5.99 Å, half at 6.07 Å and none at 6.17 Å", "energy_meV_per_magnetic_atom": 0.2}, {"order": "spins opposed in none of the Pu–Pu pairs at 5.99 Å, all at 6.07 Å and none at 6.17 Å", "energy_meV_per_magnetic_atom": 0.3}, {"order": "spins opposed in all of the Pu–Pu pairs at 5.99 Å, half at 6.07 Å and none at 6.17 Å", "energy_meV_per_magnetic_atom": 0.4}]}, "structure": {"cell": {"a": 5.992, "b": 6.171, "c": 10.442, "beta": 124.81}, "sites": [["Sr", "4e", 0.2658, 0.0478, 0.7531], ["Ce", "2a", 0, 0, 0], ["Pu", "2d", 0.5, 0, 0.5], ["O", "4e", 0.1447, 0.0474, 0.2511], ["O", "4e", 0.2659, 0.7032, 0.0609], ["O", "4e", 0.3558, 0.201, 0.0534]], "relaxed_in": "r²SCAN+U (U = 1 eV on Ce and 1 eV on Pu)", "starting_structure": "a calculated one from the Alexandria database"}, "ground_state": {"method": "r²SCAN+U", "program": "dft", "energy_above_hull_meV_per_atom": 26}, "notes_on_the_results": {"notes": ["By their coarse meshes of k-points, the list's energies can be several meV off.", "The lowest orders that were compared lie within 1 meV per magnetic atom of each other, so in this method the crystal would order only below about 10 K, if at all, unless other pairs of spins couple more strongly.", "The magnetic order is undecided, since the lowest states are too close to rank with confidence. One of them has opposed spins and no net moment, and the values are for another.", "This is the lowest state found from eight collinear starts. The list's distances and energies, per Pu, are from rougher runs with fewer k-points, on the structure relaxed from parallel spins. With the full k-points, and relaxed only where that promised a gain, the best other state of short period (spins opposed in none of the pairs at 5.99 Å, all at 6.07 Å and none at 6.17 Å) lies 0.3 meV per Pu higher. An order that turns over less often, as with two layers up and two down, or unevenly, as with one spin in four, lies closer to parallel spins, at +0.2 meV per Pu with the full k-points, but isn't counted as the best other state. In the rougher runs, an opposed order at +0.6 meV per Pu has a gap in r²SCAN+U that is 0.08 eV wider than parallel spins'. The list leaves out further states, from +0.5 up.", "The electrons with a U may settle in several states, and this is the lowest that a search found in this cell."]}}